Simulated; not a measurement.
{"defect": "O in place of N", "place": "in the electrode's outer plane at interface 1", "stack": "amorphous HfO₂ between TiN(001) electrodes", "series": ["The electrode's outermost N site at interface 1, in a stack of amorphous HfO₂ between TiN(001) electrodes, by what takes it", "O in place of N, in a stack of amorphous HfO₂ between TiN(001) electrodes, by its depth"], "model": "The clean cell has 289 atoms and an area of 116 Å², with sides of 10.8 and 10.8 Å. It repeats the electrode and the oxide with no vacuum, so it's a shorted capacitor with two interfaces, whose outer planes of metal are 18.8 Å apart. The electrode is 5 atomic planes of rock-salt TiN(001). It has r²SCAN's lattice. The oxide has its exact formula, with no further oxygen for the electrode. So thin a glass lies partly in layers along the electrodes. The learned potential PET-MAD melted the oxide and cooled it over 19 ps to its bulk's density, with springs that kept the electrode whole and the layers from mixing. r²SCAN took the lowest of 3 such stacks, tried 14 local disturbances on it (none of the last round lowered it by over 0.06 eV), and relaxed its atoms and period. It is one model, and a real interface has many structures. A barrier comes from a straight line through the oxide's inner potentials, extended towards the metal, though in a glass they can bend. ", "method": "Plane-wave PAW DFT, with waves that fade out about a cutoff of 510 eV and end at 561, a shifted 2×2×1 k-mesh and 0.2 eV of Gaussian smearing, extrapolated to none. The meta-GGA r²SCAN relaxed all the atoms. The screened hybrid HSE06, the meta-GGA LAK and the GGA PBEsol are single points on its structures. Each functional's last run had a search for lower electronic states, and a free spin unless a note says otherwise. A hybrid gives the oxide the widest gap of these, and is the least suited to the metal. The learned potential PET-MAD relaxed 11 starts at this site. r²SCAN relaxed 1 of the resulting forms. Before r²SCAN's lowest form was chosen, another learned potential relaxed 64 distortions of the best so far, which gave no new form to try. The lattice is the clean stack's. Every formation energy includes r²SCAN's step to a 4×4×1 mesh, which is +0.03 eV. The oxide's band edges are its bulk's in the same functional, lined up by the potential at its inner atoms. A glass's lie in the tails of its bands. The cell is neutral, so any charge on the defect comes from the electrodes, whose Fermi level sets it. Every value is for this cell's 8.6 × 10¹³ defects per cm², with no correction to a lone defect. Inside the oxide that density favours smaller charges, lowers a positive defect's levels and raises a negative one's. No value has vibrations or temperature.", "known_errors": "Against 10 measured barriers for electrons, in stacks with stoichiometric interfaces, HSE06 was 1.34 eV off on average (42% of their size), mostly too low. That failed our check, as it did no better between like cases than predicting no change. Against 8 measured barriers for electrons, in stacks with oxidised interfaces, HSE06 was 0.80 eV off on average (25% of their size), mostly too low. That failed our check, as it did no better between like cases than predicting no change. A defect's shift of the barrier had the measured sign in 9 of 9 cases in HSE06, as a median over sites, though 7 of those medians were under 0.1 eV. No formation energy or size of a shift was checked. Where this model's barriers differ from a real gate's, a defect inside the oxide can take another charge there, and its energy differs by about its charge times that. In r²SCAN, doubling the cell's area (at one k-point) lowered the formation energies of charged defects inside the oxide by 0.07 to 0.21 eV in HfO₂ (four cases, averaging 3.5% of their mean size) and by 0.4 to 0.5 eV in SiO₂ (three, 23%). It moved two in amorphous Al₂O₃ by −0.1 and +0.7 eV, the second of which had rebuilt the small cell's glass, and two at an interface by up to 0.06 eV. A harder search, from other random starts, agreed within 0.02 eV in 22 of 23 sampled cases, and lowered one O vacancy in a glass by 1.4 eV (23%). Both used only PET-MAD. Further starts from another learned potential lowered 5 of 50 cases by over 0.1 eV, by a median of 0.4 eV (19%) and up to 4.8, and the method says whether this case had those. No search annealed, so a lower form can still be missed, above all in a glass.", "conventions": "A formation energy exchanges atoms with O₂ molecules and N₂ molecules. Edges and peaks count from the Fermi level, and the near atoms' places from the defect, with z rising through the oxide from interface 1 to 2. The barrier runs from the Fermi level to the oxide's conduction edge. The bands' shift fades towards a far electrode because the two are shorted. The barrier's shift follows that of the bands back to the nearer interface, and a positive one raises the electrode's effective work function.", "the_site_in_the_clean_stack_in_r²SCAN": [{"atom": "N113", "bonds_angstrom": ["Ti 2.05", "Ti 2.10", "Ti 2.10", "Ti 2.13", "Ti 2.15"], "bader_charge": -1.71}], "formation_energy_eV": {"HSE06": -2.35, "LAK": -2.39, "r²SCAN": -2.37, "PBEsol": -2.3}, "electron_barrier_of_the_clean_interface_eV": {"HSE06": 1.32, "LAK": 1.04, "r²SCAN": 1.04, "PBEsol": 0.93}, "shift_of_that_barrier_eV": {"HSE06": -0.04, "LAK": -0.04, "r²SCAN": -0.04, "PBEsol": -0.04}, "agreement_of_the_functionals": {"formation_energy": "the same sign in all, with a spread of 0.09 eV, or 4% of its mean size", "shift_of_the_barrier": "the same sign in all, with a spread of 0.00 eV"}, "relaxed_structure": {"r²SCAN": {"bonds_angstrom": {"O290": {"Ti95": 2.05, "Ti125": 2.22, "Ti117": 2.23, "Ti124": 2.24, "Ti118": 2.26}}, "largest_move_of_a_host_atom_angstrom": {"within 5 Å": 0.13, "beyond": 0.02}, "near_atoms_angstrom": {"O290": [0.0, 0.0, 0.0], "Ti95": [0.0, 0.0, -2.05], "Ti125": [-2.19, -0.35, 0.05], "Ti117": [2.2, 0.37, 0.04], "Ti124": [0.45, -2.19, 0.06], "Ti118": [-0.42, 2.22, 0.01], "N90": [0.42, -2.07, -2.0], "N91": [-2.08, -0.41, -2.02], "N83": [2.09, 0.41, -2.01], "O150": [2.04, 0.4, 2.07], "N84": [-0.41, 2.08, -2.04], "N121": [-1.66, -2.43, 0.2], "O193": [-0.39, 2.11, 2.05], "N112": [2.45, -1.67, 0.18], "N107": [1.68, 2.47, 0.13], "N114": [-2.48, 1.71, 0.17], "O144": [-2.04, -0.28, 2.21]}}}, "electrons": {"HSE06": {"oxide_edges_nearest_the_defect_in_the_clean_stack_eV": {"valence": -4.24, "conduction": 1.32}, "bader_charges": {"O290": -1.43, "Ti95": 1.91, "Ti125": 1.88, "Ti117": 1.97, "Ti124": 1.91, "Ti118": 1.93}, "their_changes_from_the_clean_stack": {"Ti95": 0.02, "Ti125": 0.01, "Ti117": 0.01, "Ti124": 0.0, "Ti118": 0.01}, "spin_on_the_near_atoms_muB": 0.0, "shift_of_the_oxide's_bands_eV_by_distance_from_that_interface": {"4 Å": -0.03, "7 Å": -0.03, "9 Å": -0.03, "12 Å": -0.02, "14 Å": -0.02}}, "LAK": {"oxide_edges_nearest_the_defect_in_the_clean_stack_eV": {"valence": -3.55, "conduction": 1.04}, "bader_charges": {"O290": -1.42, "Ti95": 1.92, "Ti125": 1.9, "Ti117": 1.98, "Ti124": 1.92, "Ti118": 1.94}, "their_changes_from_the_clean_stack": {"Ti95": 0.02, "Ti125": 0.0, "Ti117": 0.0, "Ti124": -0.01, "Ti118": 0.0}, "spin_on_the_near_atoms_muB": 0.0, "shift_of_the_oxide's_bands_eV_by_distance_from_that_interface": {"4 Å": -0.03, "7 Å": -0.03, "9 Å": -0.03, "12 Å": -0.02, "14 Å": -0.01}}, "r²SCAN": {"oxide_edges_nearest_the_defect_in_the_clean_stack_eV": {"valence": -3.4, "conduction": 1.04}, "bader_charges": {"O290": -1.4, "Ti95": 1.86, "Ti125": 1.84, "Ti117": 1.92, "Ti124": 1.86, "Ti118": 1.88}, "their_changes_from_the_clean_stack": {"Ti95": 0.02, "Ti125": 0.01, "Ti117": 0.0, "Ti124": 0.0, "Ti118": 0.0}, "spin_on_the_near_atoms_muB": 0.0, "shift_of_the_oxide's_bands_eV_by_distance_from_that_interface": {"4 Å": -0.03, "7 Å": -0.03, "9 Å": -0.03, "12 Å": -0.02, "14 Å": -0.01}}, "PBEsol": {"oxide_edges_nearest_the_defect_in_the_clean_stack_eV": {"valence": -2.97, "conduction": 0.93}, "bader_charges": {"O290": -1.33, "Ti95": 1.76, "Ti125": 1.75, "Ti117": 1.82, "Ti124": 1.76, "Ti118": 1.78}, "their_changes_from_the_clean_stack": {"Ti95": 0.03, "Ti125": 0.01, "Ti117": 0.01, "Ti124": 0.0, "Ti118": 0.01}, "spin_on_the_near_atoms_muB": 0.0, "shift_of_the_oxide's_bands_eV_by_distance_from_that_interface": {"4 Å": -0.03, "7 Å": -0.03, "9 Å": -0.02, "12 Å": -0.02, "14 Å": -0.01}}}, "run_times": ["search of the defect's forms with the learned potential PET-MAD (289 atoms): 136 s on 16 vCPUs (AMD EPYC).", "relaxation with r²SCAN, 2 runs (289 atoms): 139 to 349 s each on 16 vCPUs (AMD EPYC).", "single point with r²SCAN, 4 runs (289 atoms): 275 to 1,030 s each on 32 vCPUs (AMD EPYC).", "relaxations with a learned potential, and not DFT (289 atoms): 10 s on one shared H100.", "single point with HSE06, 2 runs (289 atoms): 304 to 336 s each on one H200.", "single point with LAK, 2 runs (289 atoms): 721 to 868 s each on 32 vCPUs (AMD EPYC).", "single point with PBEsol, 2 runs (289 atoms): 436 to 579 s each on 32 vCPUs (AMD EPYC)."]}